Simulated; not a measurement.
{"formula": "Sr3Ga2SnSi", "space_group": "Imm2", "property": "plasma frequency and Fermi velocity", "method": {"name": "r²SCAN", "program": "The DFT code and BoltzTraP2 26.3.1", "known_error": "In our tests on 28 metals, its plasma frequencies missed the measured ones by 13% in the median and were mostly too high, most of all in the magnets Fe and FeSn, at 1.7 and 2.6 times the measured."}, "notes": ["BoltzTraP2 interpolated the bands from 192 irreducible k-points. The sums over the Fermi surface are at 300 K, without spin–orbit coupling. The plasma frequency is Drude's, unscreened. All electrons are taken to have one mean free path λ, which isn't calculated. Correlations that make electrons heavier are left out."], "structure": {"cell": {"a": 4.312, "b": 4.869, "c": 19.314}, "sites": [["Sr", "2a", 0, 0, 0], ["Sr", "2a", 0, 0, 0.3647], ["Sr", "2b", 0, 0.5, 0.6766], ["Ga", "2b", 0, 0.5, 0.1123], ["Ga", "2b", 0, 0.5, 0.2381], ["Sn", "2a", 0, 0, 0.8192], ["Si", "2a", 0, 0, 0.5421]], "relaxed_in": "r²SCAN", "starting_structure": "a calculated one from the Open Quantum Materials Database"}, "values": {"plasma_frequency_eV": 2.46, "rms_fermi_velocity_1e5_m_per_s": 4.8, "resistivity_times_mean_free_path_1e-16_ohm_m2": 41.3, "lowest_plasma_frequency_eV": 1.11, "highest_plasma_frequency_eV": 3.13, "resistivity_times_mean_free_path_along_best_axis_1e-16_ohm_m2": 24.6, "resistivity_times_mean_free_path_along_worst_axis_1e-16_ohm_m2": 208}, "ground_state": {"method": "r²SCAN", "program": "dft", "energy_above_hull_meV_per_atom": 23, "magnetic_order": "none"}, "notes_on_the_results": {"notes": ["The plasma frequency is 3.13 eV along a, 2.66 along b and 1.11 along c, with a root mean square of 2.46. On their own k-mesh, these sums have 0.29 states per eV and atom at the Fermi level.", "The resistivity times λ is 24.6 × 10⁻¹⁶ Ω m² along a, 36.7 along b and 208 along c, with a harmonic mean of 41.3."]}, "run_times": {"this_property": ["r²SCAN single point with band energies (7 atoms, 243 k-points, bands at 73 k-points): 23 s on 4 vCPUs (AMD EPYC).", "r²SCAN single point with band energies, 2 runs (7 atoms, 243 k-points): 11 s (bands at 192 k-points) and 19 s (bands at 320 k-points) on 16 vCPUs (AMD EPYC).", "BoltzTraP2, band interpolation and Boltzmann transport, 2 runs (7 atoms, 3 bands): 3 s (73 irreducible k-points) and 3 s (192 irreducible k-points) on 4 vCPUs (AMD EPYC).", "Together these used 9.9 vCPU-minutes."]}}